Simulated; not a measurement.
{"series": "Core levels after a step on α-cristobalite SiO₂(101) with 4.9 single silanols per nm²: HfCl₄ loses one Cl after another, the first as it arrives from the gas", "what_changes": "the number of ligands already lost", "about": "These values are gathered from the members' own records, and the series may have further members that aren't given here. A pair of members is compared in the methods that have both. The methods disagree on it if two put it in opposite orders, each by more than any stated margin, and it's otherwise too close to tell if one is within that margin. Signs are counted likewise. A percentage is null where the mean size is within the margin. Agreement between methods doesn't show that they're right.", "quantities": [{"quantity": "Hf 4f7/2 binding energy from the clean face's vacuum level, in eV", "methods_and_checks": ["Plane-wave PAW DFT in VASP 6.6.1, as the difference of total energies with and without a core hole, corrected on a surface for the hole's periodic images. Each functional takes the same structure, which r²SCAN+rVV10 in our DFT code relaxed, mostly from a learned potential's proposal. Each element's binding energies are tied to one measured line, so the functionals' agreement on their size shows little, and it's their changes between members that test them. The runs have a frozen core, and on our test molecules r²SCAN's 2p shifts of Al, Si, P and S were on average 6 to 7% larger than all-electron PySCF's, by up to 0.6 eV, and some metals' were off by as large a share or more. A small shift whose initial- and final-state parts nearly cancel can be off by a larger one. A member with unlike atoms of an element gives the sort that its note names. Unless the quantity names an element, that atom can be of another element from one member to the next, as the one that binds comes first. Outside metals each face has its own zero, its vacuum level, so a change of binding energy between faces includes that of their potentials, and spectra wouldn't show it as it stands. Members can differ in their site and coverage, and their own records have the known errors."], "members": [{"member": "0", "note": "4f7/2 of Hf in Cl3Hf, bonded to 3 Cl, and to 2 O of the surface; its sort is unchecked against measurements", "r²SCAN": 23.26, "HSE06": 23.28, "PBEsol": 22.84}, {"member": "1", "note": "4f7/2 of Hf in Cl2Hf, bonded to 2 Cl, and to 2 O of the surface; its sort is unchecked against measurements", "r²SCAN": 23.29, "HSE06": 23.32, "PBEsol": 22.91}], "agreement": {"margin": 0.1, "all methods": {"on_each_member's_sign": {"agree": 2, "disagree": 0}, "on_each_pair's_order": {"agree": 0, "disagree": 0, "too_close_to_tell": 1}}, "HSE06 against r²SCAN": {"on_each_member's_sign": {"agree": 2, "disagree": 0}, "on_each_pair's_order": {"agree": 0, "disagree": 0, "too_close_to_tell": 1}, "mean_difference": 0.025, "mean_absolute_difference_as_percent_of_the_mean_size": 0.1, "mean_absolute_difference_in_changes_between_members_as_percent_of_their_mean_size": null}, "PBEsol against r²SCAN": {"on_each_member's_sign": {"agree": 2, "disagree": 0}, "on_each_pair's_order": {"agree": 0, "disagree": 0, "too_close_to_tell": 1}, "mean_difference": -0.4, "mean_absolute_difference_as_percent_of_the_mean_size": 1.7, "mean_absolute_difference_in_changes_between_members_as_percent_of_their_mean_size": null}}}, {"quantity": "Cl 2p3/2 binding energy from the clean face's vacuum level, in eV", "methods_and_checks": ["Plane-wave PAW DFT in VASP 6.6.1, as the difference of total energies with and without a core hole, corrected on a surface for the hole's periodic images. Each functional takes the same structure, which r²SCAN+rVV10 in our DFT code relaxed, mostly from a learned potential's proposal. Each element's binding energies are tied to one measured line, so the functionals' agreement on their size shows little, and it's their changes between members that test them. The runs have a frozen core, and on our test molecules r²SCAN's 2p shifts of Al, Si, P and S were on average 6 to 7% larger than all-electron PySCF's, by up to 0.6 eV, and some metals' were off by as large a share or more. A small shift whose initial- and final-state parts nearly cancel can be off by a larger one. A member with unlike atoms of an element gives the sort that its note names. Unless the quantity names an element, that atom can be of another element from one member to the next, as the one that binds comes first. Outside metals each face has its own zero, its vacuum level, so a change of binding energy between faces includes that of their potentials, and spectra wouldn't show it as it stands. Members can differ in their site and coverage, and their own records have the known errors."], "members": [{"member": "0", "note": "2p3/2 of Cl in Cl3Hf, bonded to Hf; its sort is unchecked against measurements", "r²SCAN": 204.85, "HSE06": 204.87, "PBEsol": 204.85}, {"member": "1", "note": "2p3/2 of Cl in Cl2Hf, bonded to Hf; its sort is unchecked against measurements", "r²SCAN": 205.15, "HSE06": 205.19, "PBEsol": 205.15}], "agreement": {"margin": 0.1, "all methods": {"on_each_member's_sign": {"agree": 2, "disagree": 0}, "on_each_pair's_order": {"agree": 1, "disagree": 0}}, "HSE06 against r²SCAN": {"on_each_member's_sign": {"agree": 2, "disagree": 0}, "on_each_pair's_order": {"agree": 1, "disagree": 0}, "mean_difference": 0.03, "mean_absolute_difference_as_percent_of_the_mean_size": 0.0, "mean_absolute_difference_in_changes_between_members_as_percent_of_their_mean_size": 6.7}, "PBEsol against r²SCAN": {"on_each_member's_sign": {"agree": 2, "disagree": 0}, "on_each_pair's_order": {"agree": 1, "disagree": 0}, "mean_difference": 0.0, "mean_absolute_difference_as_percent_of_the_mean_size": 0.0, "mean_absolute_difference_in_changes_between_members_as_percent_of_their_mean_size": 0.0}}}, {"quantity": "shift from the substrate's own line, of a surface atom that the species has changed, in eV", "methods_and_checks": ["Plane-wave PAW DFT in VASP 6.6.1, as the difference of total energies with and without a core hole, corrected on a surface for the hole's periodic images. Each functional takes the same structure, which r²SCAN+rVV10 in our DFT code relaxed, mostly from a learned potential's proposal. Each element's binding energies are tied to one measured line, so the functionals' agreement on their size shows little, and it's their changes between members that test them. The runs have a frozen core, and on our test molecules r²SCAN's 2p shifts of Al, Si, P and S were on average 6 to 7% larger than all-electron PySCF's, by up to 0.6 eV, and some metals' were off by as large a share or more. A small shift whose initial- and final-state parts nearly cancel can be off by a larger one. A member with unlike atoms of an element gives the sort that its note names. Unless the quantity names an element, that atom can be of another element from one member to the next, as the one that binds comes first. Outside metals each face has its own zero, its vacuum level, so a change of binding energy between faces includes that of their potentials, and spectra wouldn't show it as it stands. Members can differ in their site and coverage, and their own records have the known errors."], "members": [{"member": "0", "note": "1s of surface O bonded to Si, and to Hf of the species; its sort is unchecked against measurements", "r²SCAN": -0.67, "HSE06": -0.67, "PBEsol": -0.63}, {"member": "1", "note": "1s of surface O bonded to Si, and to Hf of the species; its sort is unchecked against measurements", "r²SCAN": -0.44, "HSE06": -0.42, "PBEsol": -0.38}], "agreement": {"margin": 0.1, "all methods": {"on_each_member's_sign": {"agree": 2, "disagree": 0}, "on_each_pair's_order": {"agree": 1, "disagree": 0}}, "HSE06 against r²SCAN": {"on_each_member's_sign": {"agree": 2, "disagree": 0}, "on_each_pair's_order": {"agree": 1, "disagree": 0}, "mean_difference": 0.01, "mean_absolute_difference_as_percent_of_the_mean_size": 1.8, "mean_absolute_difference_in_changes_between_members_as_percent_of_their_mean_size": 8.7}, "PBEsol against r²SCAN": {"on_each_member's_sign": {"agree": 2, "disagree": 0}, "on_each_pair's_order": {"agree": 1, "disagree": 0}, "mean_difference": 0.05, "mean_absolute_difference_as_percent_of_the_mean_size": 9.0, "mean_absolute_difference_in_changes_between_members_as_percent_of_their_mean_size": 8.7}}}]}